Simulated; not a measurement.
{"formula": "Ba2Sn", "space_group": "Pnma", "property": "point defect", "of": {"defect": "Gd on Ba's site", "site": ["Ba", "4c", 0.1533, 0.25, 0.5795]}, "method": {"name": "r²SCAN supercell at one k-point, searched from several starting structures in PBEsol, corrected for its size, and set against HSE06's band edges, with the 4f electrons of Gd held in the core, as many as Gd³⁺ has, but put in the valence for a final correction to the energy", "program": "VASP 6.6.1, with our DFT code for the band edges and the permittivity, and pydefect 0.10.1 for the correction", "known_error": "This sort of defect wasn't checked systematically, but donors' levels deeper than 0.1 eV were 0.4 eV from measured ones on average, and anion vacancies' 0.6 eV; any level at which the 4f shell of Gd gains or loses an electron is missing, and so is any charge that needs one; formation energies were 0.5 eV off for Schottky and Frenkel pairs, nearly all in halides, and a like calculation of neutral oxygen vacancies was 0.8 eV off. The correction for Gd's 4f electrons hasn't been checked against measurement."}, "notes": ["Only the nearest neighbours are listed, so longer bonds may be left out."], "caution": "Some of these results are doubtful; see the notes after them.", "values": {"host_band_gap_eV": 0.36, "stable_charges": [1, 0], "further_charges_may_be_stable": true, "transition_levels": [{"charges": "+1/0", "above_valence_band_eV": 0.36, "below_conduction_band_eV": 0.01, "kind": "shallow donor"}], "formation_energy_with_fermi_level_at_valence_band_top_eV": {"+1": -0.02, "0": 0.34}, "formation_energy_with_fermi_level_in_mid_gap_eV": 0.16, "growth_for_these_energies": {"favours_the_defect": "most", "chemical_potentials_from_elements_at_0_K_eV": {"Gd": 0.0, "Ba": -0.03}, "in_equilibrium_with": ["elemental Gd", "solid Gd₅Sn₃ (structure by analogy)"]}}, "structure": {"cell": {"a": 8.816, "b": 5.672, "c": 10.656}, "sites": [["Ba", "4c", 0.0202, 0.25, 0.178], ["Ba", "4c", 0.1533, 0.25, 0.5795], ["Sn", "4c", 0.2491, 0.25, 0.8975]], "relaxed_in": "r²SCAN", "starting_structure": "a calculated one from the Materials Project"}, "ground_state": {"method": "r²SCAN", "program": "our DFT code", "energy_above_hull_meV_per_atom": 0, "magnetic_order": "none"}, "notes_on_the_results": {"notes": ["Charges from +1 to −1 were calculated, in a supercell of 48 atoms whose images lie 13.8 Å apart. There, at one mean-value k-point, away from Γ, VASP relaxed eleven defect structures with PBEsol, and then, with r²SCAN, the best at each charge that the defect held. A relaxation stops, often at its first step in the second functional, once it is predicted to gain under 4 meV more in the first or 8 meV in the second, and that gain is counted. One that runs out of steps may have up to 50 meV left. The size correction (after Kumagai and Oba) uses a static permittivity of 23 to 30 by axis, from our DFT code's perturbation theory with r²SCAN. That functional gives this crystal a direct gap of only 0.25 eV, so the permittivity is a rough one, from a coarse k-mesh that avoids the points of high symmetry. Of two sites it is on the one that is lowest at a charge of +1, by 0.70 eV in PBEsol. Its other charges were started only there, and on another site its levels may differ.", "Aligned by the mean electrostatic potential, HSE06's valence-band top lies 0.15 eV below r²SCAN's, and its conduction-band bottom 0.01 eV below r²SCAN's, whose gap is 0.22 eV with the supercell's settings. These values leave out spin–orbit coupling, which hardly changes the ground state's gap. Unless it is said below, a deep level stays put while those edges move, so its depth changes by that edge's shift.", "The level (+1/0) is shallow: no deeper state of its electron was found by a search that began in PBEsol, and a hydrogen-like model with a calculated band mass of 0.27 free-electron masses binds it by under 0.01 eV.", "At a charge of +1, it has 4 Sn at 3.21 to 3.24 Å and 5 Ba at 4.03 to 4.26 Å, where Ba had 4 Sn at 3.49 to 3.57 Å and 5 Ba at 4.13 to 4.24 Å.", "The 4f electrons of Gd are held in the core, so any band edge, level or trapping that they would bring is left out. But the competing phases have those electrons in the valence. So VASP repeated the finished supercell that way at a charge of +1, with the atoms held and seven more unpaired electrons, and likewise the ferromagnetic metal. That moved the formation energy by +0.14 eV at +1, which the energies here include. The change at +1 is taken to hold at a charge of 0 too, where Gd's own state is much the same. At a charge of −1 the extra electrons spread widely from each of the search's usual starting structures that settled in PBEsol, whose conduction band lies too low. So four distorted starting structures were relaxed again at a k-point where that band lies 0.12 eV higher. None gave a settled structure with those electrons localised in the gap. A DX centre isn't ruled out.", "With the Fermi level less than 0.02 eV above the valence-band top its energy is below zero, so it would form until it had pushed the Fermi level back.", "The remaining notes are on the crystal's structure and ground state.", "In r²SCAN, a gap as narrow as this crystal's is often half the real one, or less."]}, "run_times": {"this_property": ["Our DFT code, r²SCAN single point, 2 runs (12 atoms): 11 s (24 k-points) and 22 s (90 k-points) on 4 vCPUs (AMD EPYC).", "Our DFT code, HSE06 single point with band energies, 2 runs (12 atoms, 45 k-points): 2.4 min (bands at 3 k-points) and 3.1 min (bands at 7 k-points) on 32 vCPUs (AMD EPYC).", "Our DFT code, r²SCAN single point with band energies (12 atoms, 54 k-points, bands at 4 k-points): 16 s on 4 vCPUs (AMD EPYC).", "Our DFT code, r²SCAN DFPT permittivity and Born charges with their ground state (12 atoms, 16 k-points): 3.3 min on 16 vCPUs (AMD EPYC).", "Our DFT code, r²SCAN DFPT Γ-point phonons with their ground state (12 atoms, 16 k-points): 5.2 min on 16 vCPUs (AMD EPYC).", "pydefect, finite-size charge corrections, 11 runs: 2 to 3 s each on 4 vCPUs (Intel Xeon), summing to 23 s.", "Its runs, timed or not, include those on the perfect crystal, and any on an element, but not those behind its hull of competing phases."]}}